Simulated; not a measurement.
{"formula": "TbNiBC", "space_group": "P4/nmm", "property": "optical response and colour of a metal", "method": {"name": "r²SCAN", "program": "our DFT code", "known_error": "In our tests on 21 metals, its reflectance near 633 nm missed the measured one by 4 percentage points in the median, but by 19 to 28 in copper, TiN and AuAl₂, and in an earlier test by 38 in VN."}, "notes": ["The spectrum is that of independent particles, without local fields or spin–orbit coupling. The free electrons' damping isn't calculated, but taken as 0.1 eV. The transitions between bands are smeared by 0.1 eV, and their lifetimes, which would smooth peaks and dips, are left out.", "A reflectance is a flat surface's at normal incidence, and the colour is that of its mirror reflection in daylight. They and ε are means over polarisations. The film is free-standing and has that mean ε, and the sunlight is AM1.5G. The sphere is far smaller than the wavelength, and a value for a range is a mean over photon energy.", "The 4f electrons of Tb are held in the core, so every transition from or to them is missing.", "The lowest plasmon is taken as the first energy at which ε₁ rises through zero with an ε₂ under 2, or under 5 if that zero is sharp. The strongest peak of energy loss can lie far higher. Over 8 eV ε₁ often grazes zero, so the plasmon can be many eV wide, and another zero could have counted. Its energy hasn't been tested against measurement.", "The remaining notes are on the crystal's structure and ground state.", "Tb is calculated as trivalent, with its 4f electrons held in the core, so their moment and levels are left out. Its PAW file is pslibrary's, regenerated with an added f projector that was set by agreement with VASP."], "structure": {"origin_choice": 2, "cell": {"a": 3.593, "c": 7.51}, "sites": [["Tb", "2c", 0.25, 0.25, 0.3327], ["Ni", "2a", 0.75, 0.25, 0], ["B", "2c", 0.25, 0.25, 0.8571], ["C", "2c", 0.25, 0.25, 0.6584]], "relaxed_in": "r²SCAN", "starting_structure": "a calculated one from the Open Quantum Materials Database"}, "values": {"unscreened_plasma_energy_of_free_electrons_eV": 3.37, "least_unscreened_plasma_energy_over_polarisations_eV": 3.18, "polarisation_of_plasmon_and_onset": "none, as they are those of the mean ε", "lowest_plasmon_eV": 14.4, "interband_onset_eV": null, "reflectance_percent": {"450 nm": 46, "550 nm": 49, "633 nm": 49, "650 nm": 49}, "permittivity_at_633_nm": {"ε1": 0.9, "ε2": 19}, "interband_ε2": {"0.5 eV": 13, "0.75 eV": 21, "1 eV": 22, "1.25 eV": 23, "1.5 eV": 20, "2 eV": 18, "3 eV": 10, "5 eV": 5.3}, "colour_CIELAB": {"L*": 76, "a*": -2, "b*": 3, "C*": 4}, "sunlight_absorbed_by_an_opaque_piece_percent": 50, "daylight_through_a_10_nm_film_percent": 27, "width_of_hyperbolic_range_eV": 0.0, "absorption_of_a_small_sphere_in_water_um2_per_um3": {"400 to 700 nm": 17, "700 to 1350 nm": 6.1}, "mean_interband_ε2_from_800_to_2500_nm": 21}, "ground_state": {"method": "r²SCAN", "program": "our DFT code", "energy_above_hull_meV_per_atom": 0, "magnetic_order_without_4f_moments": "none"}, "notes_on_the_results": {"notes": ["The free electrons' plasma energy is 3.37 eV (3.5 across c and 3.2 along c). The mean ε₁ first rises through zero at 0.55 eV, but with an ε₂ of 22 that is too damped to count as a plasmon. The lowest zero that is sharp, or has little loss, is the plasmon at 14.40 eV.", "Up to 8 eV, the mean ε₂ of the transitions between bands has local peaks of 24 at 1.2 eV and 6.3 at 6.8 eV. It is already over 1 at 0.3 eV, the lowest energy that is looked at, so no onset is given. A clear window, in which it stays under 1 just above the plasmon, is looked for only where the plasmon lies under 5 eV.", "At 633 nm, by axis, ε is 4.6 + 13i across c and −6.6 + 33i along c. Depending on the polarisation, it reflects 41% across c and 65% along c, a contrast of 23 points by the unrounded values.", "The absorption of a small sphere of it in water has no strong, clear peak between 0.5 and 5 eV, but rises to 51 μm² per μm³ by 5 eV. The sphere's plasmon needs ε₁ near −3.5 and a small ε₂.", "From 1.86 eV to 3.85 eV, ε₁ is negative for one polarisation and positive for another, and that is the widest of several such stretches. But to count as hyperbolic it has to be larger in size than ε₂ in both, and no such range is 0.05 eV wide. Within that stretch it comes nearest at 2.28 eV, where ε is 4.3 + 15i across c and −6.1 + 21i along c."]}, "run_times": {"this_property": ["Our DFT code, r²SCAN single point with independent-particle optics (8 atoms, 576 k-points, 52 empty bands): 5.6 min on 4 vCPUs (AMD EPYC)."]}}